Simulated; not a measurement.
{"formula": "Ti6Ni5Pt", "space_group": "P-1", "property": "relaxed structure and formation energy", "method": {"name": "r²SCAN", "program": "dft", "known_error": "On alloys and other crystals with few anions or none in our tests, it missed measured formation enthalpies by 0.05 eV per atom and volumes by 1.5% on average. Its competing phases and elements may have used any of our builds. Put on one zero, their energies agreed within 0.13 meV per atom in nine of ten, but about one magnetic run in fifty ended in another state."}, "notes": ["A learned potential took the relaxation's first steps, and DFT finished it. No distortion of lower symmetry was looked for, except any that an order of spins or orbitals brings, so the crystal may be unstable against one.", "The values with spin–orbit coupling rest on a further run, with no atom moved and the spins started along c. All the others leave it out.", "The hull is built from a list of measured and predicted phases of these elements, in the same method. Most of those were relaxed by a learned potential and then loosely by DFT, which in a few left the potential's cell as it was.", "In our tests the cohesive energies of 22 transition metals missed by 0.4 eV per atom on average, and a compound carries its elements' errors in proportion.", "The states at the Fermi level are averaged over about 0.1 eV.", "A label such as Ti1 counts that element's sites, in the structure's order.", "The formation energy is relative to ω-Ti (lower in r²SCAN than its usual form), ferromagnetic fcc Ni and fcc Pt.", "Our list of phases has no other structure of this formula, so none was compared.", "r²SCAN can give a metal moments that are too large, or that the real one lacks, and can choose the wrong order."], "caution": "Some of these results are doubtful; see the notes after them.", "values": {"formation_energy_eV_per_atom": -0.478, "energy_above_hull_meV_per_atom": 42, "cohesive_energy_eV_per_atom": 5.23, "band_gap_eV": 0.0, "states_at_fermi_level_per_eV_per_atom": 0.79, "unenhanced_sommerfeld_coefficient_mJ_per_K2_per_mol_of_atoms": 1.86, "density_g_per_cm3": 7.79, "volume_Å3_per_atom": 13.78, "magnetic_order": "antiferromagnetic", "kind_of_order_is_decided_in_this_method": false, "net_moment_μB_per_formula_unit": 0.0, "formation_energy_with_spin_orbit_eV_per_atom": -0.479, "band_gap_with_spin_orbit_eV": 0.0, "states_at_fermi_level_with_spin_orbit_per_eV_per_atom": 0.78, "dimensions_of_bonding": 3, "is_polar": false, "nearest_neighbours_Å": {"Ti–Ni": 2.38, "Ti–Ti": 2.63, "Ti–Pt": 2.64}, "neighbours": {"Ti1": "7 Ni at 2.38 to 2.60 Å, 1 Pt at 2.64 Å and 6 Ti (1 at 2.75 and 5 at 3.13 to 3.22 Å)", "Ti2": "6 Ti at 2.63 to 3.22 Å, 7 Ni at 2.66 to 3.06 Å and 1 Pt at 2.75 Å", "Ti3": "6 Ni at 2.46 to 2.68 Å, 2 Pt at 2.70 Å and 5 Ti at 2.91 to 3.16 Å", "Ni1": "8 Ti at 2.56 to 2.77 Å and 4 Ni (2 at 2.75 and 2 at 3.02 Å)", "Ni2": "8 Ti at 2.48 to 2.92 Å, 2 Ni at 2.61 and 2.87 Å and 2 Pt at 2.80 and 2.94 Å [distorted anticuboctahedron]", "Ni3": "8 Ti (7 at 2.38 to 2.70 and 1 at 3.06 Å) and 4 Ni at 2.61 to 3.02 Å", "Pt": "8 Ti (2 at 2.64, 4 at 2.70 and 2 at 2.75 Å) and 4 Ni (2 at 2.80 and 2 at 2.94 Å)"}, "lowest_mixture_of_other_formulas": [{"formula": "TiNi", "space_group": "Cmcm", "share_of_atoms": 0.333, "formation_energy_eV_per_atom": -0.4, "structure_is_from": "the Materials Project"}, {"formula": "TiNi3", "space_group": "P6_3/mmc", "share_of_atoms": 0.333, "formation_energy_eV_per_atom": -0.465, "structure_is_from": "the Materials Project"}, {"formula": "Ti3Pt", "space_group": "Pm-3n", "share_of_atoms": 0.333, "formation_energy_eV_per_atom": -0.694, "structure_is_from": "the Materials Project"}], "energy_above_that_mixture_meV_per_atom": 42}, "structure": {"cell": {"a": 4.248, "b": 6.333, "c": 7.16, "alpha": 115.65, "beta": 105.41, "gamma": 91.26}, "sites": [["Ti", "2i", 0.1419, 0.4061, 0.3353], ["Ti", "2i", 0.1823, 0.9305, 0.3683], ["Ti", "2i", 0.4714, 0.2184, 0.9569], ["Ni", "1a", 0, 0, 0], ["Ni", "2i", 0.3798, 0.3889, 0.6898], ["Ni", "2i", 0.3966, 0.8003, 0.6868], ["Pt", "1c", 0, 0.5, 0]], "relaxed_in": "r²SCAN", "before_relaxation": {"source": "a calculated one from the Alexandria database", "space_group": "P-1", "cell": {"a": 4.272, "b": 6.391, "c": 7.213, "alpha": 115.87, "beta": 105.59, "gamma": 90.96}, "sites": [["Ti", "2i", 0.143, 0.4067, 0.3332], ["Ti", "2i", 0.1795, 0.9315, 0.3661], ["Ti", "2i", 0.4743, 0.2196, 0.9589], ["Ni", "1a", 0, 0, 0], ["Ni", "2i", 0.3757, 0.3829, 0.6851], ["Ni", "2i", 0.3878, 0.8007, 0.6821], ["Pt", "1c", 0, 0.5, 0]]}}, "notes_on_the_results": {"notes": ["The magnetic order is undecided, since the lowest states are too close to rank with confidence."]}, "run_times": {"relaxation_and_ground_state": ["The learned potential PET-OMat, first guess at the structure, which DFT may not use (12 atoms): 10 s on 4 vCPUs (AMD EPYC).", "r²SCAN single point (12 atoms, 72 k-points, spin-polarised): 33 s on 4 vCPUs (Intel Xeon).", "r²SCAN single point, 25 runs: from 10 s (12 atoms, 324 k-points, light settings) to 2.2 min (48 atoms, 90 k-points, spin-polarised, light settings) on 16 vCPUs, summing to 22 min.", "r²SCAN relaxation, 2 runs (spin-polarised): 46 s (12 atoms, 240 k-points, 6 steps) and 2.5 min (24 atoms, 280 k-points, 4 steps) on 16 vCPUs.", "r²SCAN single point with band energies, 2 runs (24 atoms, 280 k-points, spin-polarised): 3.4 min (bands at 204 k-points) and 3.5 min (bands at 205 k-points) on 16 vCPUs (AMD EPYC).", "r²SCAN single point with density of states (24 atoms, 56 k-points, 448-point k-mesh for the density of states, spin-polarised): 70 s on 16 vCPUs (AMD EPYC).", "r²SCAN+SOC single point with density of states (24 atoms, 56 k-points, 448-point k-mesh for the density of states): 5.1 min on 16 vCPUs (AMD EPYC).", "Together these used 10 vCPU-hours."]}}